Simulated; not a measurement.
{"fragment": "CH2C(O)CCO", "formula": "C4H2O2", "covered_by": "O*, 4 in the cell, or 3.7 a nm²", "face": "Ir(211)", "about": "Part of a network of reactions for the thermal atomic layer deposition of Ir on itself. The slab was cut from the crystal at rev-vdW-DF2's lattice (a = 3.859 Å), and is 8.5 Å thick, with its lowest 50% of atoms held. It has (111) terraces three atoms wide, between (100) steps. In rev-vdW-DF2's tests of this slab with Cl, CO and an adatom, a finer k-mesh than the energies' moved an energy of adsorption by up to 0.008 eV (0.4%), a wider cell (where the site was the same) by 0.009 eV (0.5%), and more held layers by 0.02 eV (1.2%), where the percentages are of those energies' mean size.", "method": "Plane-wave PAW DFT in our DFT code. rev-vdW-DF2 made the structures and vibrations, from starts that learned potentials proposed, and r²SCAN+rVV10, optB88-vdW and RPBE are single points on those structures. optB88-vdW is close kin to rev-vdW-DF2, so their agreement shows little. RPBE has no dispersion, so it binds large fragments too weakly, to the slab and to each other. A star marks what is adsorbed. Energies are electronic, with no zero-point energy unless they say so. PET-MAD ran with D3 dispersion. The slab is Ir72, with its lowest 36 atoms held, in a cell of 1.09 nm² by 25 Å, with a dipole correction. Its k-mesh is 2×2 shifted for structures and 3×3 shifted for energies, which are extrapolated from a Gaussian smearing of 0.2 eV. Each energy had a search for lower electronic states. rev-vdW-DF2's also tested for a magnet, and the other methods have spin only where it found one. In a bond or a structure the slab's atoms are marked (s) and the layer's (l), and z is from the slab's highest atom under the layer alone. Atoms count as bonded within 1.22 times the sum of their covalent radii plus 0.1 Å, and hollows of different stacking aren't told apart. Wavenumbers are with the slab held still, so by the reduced mass the stretch of a bond to one of its atoms is too low, by up to about half where that atom is much the lighter. The layer is held still too, so the stretch of a heavy atom's bond to one of its light atoms can be several times too low. The layer's copies are spectators, and whatever the equation names is added to them. Every structure has that same count, which stay whole on the slab but are arranged anew, and its energy is taken against the layer alone, as its own search arranged it, which needn't be the lowest way. What is added can squeeze the spectators into the rest of a small cell, which can cost more than on a wide face at this coverage. Only a metal atom that is added, bare or in a complex, may bond to spectators, and not if one of its ligands is their like. Any other bond to one counts as another species, and so as another step. Whether such a layer would form, or last at a process's temperature, isn't tested here.", "the_layer_alone_in_rev-vdW-DF2": {"copies_by_their_bonds": {"O to 2 Ir": 4}}, "known_errors": ["Against 9 binding energies of H, O and small molecules on Ru, Rh and Ir, derived from measurements, the mean absolute error was 0.33 eV (29% of the mean size) in rev-vdW-DF2, 0.49 (43%) in r²SCAN+rVV10, 0.33 (29%) in optB88-vdW and 0.29 (25%) in RPBE. In rev-vdW-DF2, all of them were too strong. RPBE's error is mostly that of NH₃ and two alkanes, which it binds too weakly or not at all. In rev-vdW-DF2, 7 differences between them of over 0.2 eV (0.61 on average) were 25% off, and 100% had the right sign. So rev-vdW-DF2 missed our pass mark (0.2 eV and 25%, with differences under 50% off and 85% right in sign). Trends between faces are barely tested. No measured case had a halogen, a precursor or a large ligand, or was on Mo or a compound.", "That check is of clean faces. Among spectators only two values were checked, water's binding among O on Ru and CO's barrier to burning among O on Rh (with 0.44 of a layer, against the measured 0.5), and the mean absolute error was 0.18 eV (20% of the mean size) in rev-vdW-DF2, 0.33 (37%) in r²SCAN+rVV10, 0.18 (21%) in optB88-vdW and 0.27 (30%) in RPBE. These are too few for a pass.", "A lower arrangement may exist. A fragment that is no step's reactant has seldom had such a start.", "Of 161 random states and tops on covered faces, a search twice as long from another seed found one lower by over 0.1 eV for 29 (18%), by 1.12 eV at most, and only a higher one for 25. It found one for 1 of the 2 that had none.", "In 14 random cases with no spin in the narrower cells, VASP's r²SCAN+rVV10 gave the saddles' heights over their two ends within 0.008 eV of this program's on average (1.0% of their mean size), and 0.04 eV at worst."], "search": "The learned potential PET-MAD relaxed 68 starts, and then 32 changes to the lowest. Some were set aside, as it bonded to a spectator (4 starts). Another learned potential relaxed the lowest again. DFT relaxed 5 of the proposed structures.", "reaction": "4 CH4(g) + 2 H2O(g) → CH2C(O)CCO* + 9 H2(g)", "its_energy_eV": {"covered": {"rev-vdW-DF2": 5.46, "r²SCAN+rVV10": 5.97, "optB88-vdW": 5.45, "RPBE": 7.5, "range": "2.05 eV, 34% of their mean size (0.52 eV without RPBE)", "signs": "agree"}, "clean": {"rev-vdW-DF2": 4.47, "r²SCAN+rVV10": 4.92, "optB88-vdW": 4.46, "RPBE": 6.42}}, "rise_from_the_clean_face_eV": {"rev-vdW-DF2": 0.99, "r²SCAN+rVV10": 1.05, "optB88-vdW": 0.98, "RPBE": 1.09, "range": "0.11 eV, 11% of their mean size (0.07 eV without RPBE)", "signs": "agree"}, "in_rev-vdW-DF2": {"bonded": "C to 1 Ir (×3); O to 1 Ir; C to 2 Ir", "bonded_on_the_clean_face": "C to 1 Ir (×3); O to 1 Ir; C to 2 Ir", "bonds_to_the_slab_Å": {"C1–Ir(s)": [2.16], "C4–Ir(s)": [2.44], "O5–Ir(s)": [2.04], "C6–Ir(s)": [2.11, 2.11], "C7–Ir(s)": [2.06]}, "own_bonds_Å": {"C1–H2": 1.09, "C1–H3": 1.09, "C1–C4": 1.44, "C4–O5": 1.32, "C4–C6": 1.5, "C6–C7": 1.49, "C7–O8": 1.2}, "bader_charge_e": -0.65, "bader_charges_e": {"C1": -0.1, "H2": 0.09, "H3": 0.09, "C4": 0.65, "O5": -1.0, "C6": -0.21, "C7": 0.88, "O8": -1.04}, "work_function_eV": {"the_layer_alone": 6.24, "with_it": 6.11}, "wavenumbers_cm-1": "82 146 167 248 263 318 397 406 440 507 547 626 676 770 848 949 969 981 1196 1260 1419 1692 3022 3115", "to_the_nearest_spectators_Å": ["C1–O(l) 3.13", "H2–O(l) 3.41", "C7–O(l) 3.53"], "structure_Å": "C1 0.00 0.00 1.90; H2 -0.46 0.94 2.20; H3 -0.14 -0.83 2.60; C4 1.27 0.06 1.22; O5 2.10 -0.97 1.29; C6 1.64 1.30 0.47; C7 1.14 2.61 0.95; O8 0.84 3.00 2.05; Ir(s) -0.69 -0.63 -0.05; Ir(s) 1.55 -2.36 -0.08; Ir(s) 0.77 1.10 -1.45; Ir(s) 3.22 1.89 -0.79; Ir(s) 1.12 3.69 -0.81; O(l) -1.90 -2.18 0.71; O(l) -3.53 2.13 1.29; O(l) 2.67 5.78 1.26"}, "run_times": ["a search for a fragment's layers with the learned potential PET-MAD (94 atoms): 4,144 s on 16 vCPUs (AMD EPYC).", "anneals by molecular dynamics, and relaxations with a learned potential, and not DFT (76 atoms): 67 s on one shared H100.", "relaxations with a learned potential, and not DFT, 2 runs (76 to 84 atoms): 1 to 2 s each on one shared H100.", "rev-vdW-DF2 relaxation of a slab in our DFT code, 9 runs (76 to 84 atoms): 75 to 274 s each on 16 vCPUs (AMD EPYC, Intel Xeon).", "rev-vdW-DF2 single point on a slab in our DFT code, with a search for lower electronic states, 3 runs (76 to 84 atoms): 44 to 348 s each on 16 vCPUs (AMD EPYC, Intel Xeon).", "a search for a fragment's poses with the learned potential PET-MAD (80 atoms): 501 s on 16 vCPUs (AMD EPYC).", "a search for a fragment's poses among spectators with the learned potential PET-MAD (84 atoms): 364 s on 16 vCPUs (Intel Xeon).", "r²SCAN+rVV10 single point on a slab in our DFT code, with a search for lower electronic states, 2 runs (76 to 84 atoms): 210 to 239 s each on 16 vCPUs (AMD EPYC, Intel Xeon).", "optB88-vdW single point on a slab in our DFT code, with a search for lower electronic states, 2 runs (76 to 84 atoms): 52 to 259 s each on 16 vCPUs (AMD EPYC, Intel Xeon).", "RPBE single point on a slab in our DFT code, with a search for lower electronic states, 2 runs (76 to 84 atoms): 50 to 91 s each on 16 vCPUs (AMD EPYC, Intel Xeon).", "rev-vdW-DF2 force constants of an adsorbate by finite differences in our DFT code, 2 runs (84 atoms): 514 to 615 s each on 16 vCPUs (AMD EPYC)."]}